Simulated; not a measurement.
{"property": "core-level binding energies and their shifts (XPS)", "surface": "bare monoclinic ZrO₂(-111)", "species": "Hhfac (hexafluoroacetylacetone (enol)), adsorbed whole. 2 of its O are each bonded to 1 Zr of the surface; 1 of its C is bonded to 1 O of the surface; 1 of its F is bonded to 1 Zr of the surface.", "structure_from": "r²SCAN+rVV10 in our DFT code relaxed it, after a search with a learned potential. It's the lowest structure found in which the adsorbate stays whole, but the search also met a lower product of a reaction. In that functional it lies at -2.46 eV from the clean slab and the free adsorbate.", "series": ["Core levels after adsorption of the β-diketones on bare monoclinic ZrO₂(-111), changing the end groups", "Core levels after adsorption of Hhfac on bare oxides, changing the oxide", "Core levels after adsorption of Hhfac on monoclinic ZrO₂(-111), changing how the surface is ended"], "slab": "The slab was cut from the bulk crystal, with 3 trilayers, of which the lowest is held. Its back is bare and relaxed. Here its cell has 74 O, 36 Zr, 5 C, 6 F and 2 H in all, on 1.33 nm², which makes 0.75 of the added species per nm².", "definition": "A binding energy is the energy that takes one electron out of that atom's core shell, with the other electrons relaxed and the nuclei held, as in the main line of an X-ray photoelectron spectrum (XPS). It counts from the clean face's vacuum level, with the substrate's own lines held where they are on the clean face, as spectra are aligned in practice. A measured spectrum counts from the sample's Fermi level, and so lies several eV lower, so it's the distances between the lines here, the substrate's included, that compare with one. A shift is this line less the other, so that a positive one is a higher binding energy. Its initial-state part is the change in the depth of the shell's Kohn–Sham level without a hole, and its final-state part is the rest, which is negative where the hole is better screened. Satellites, multiplets and vibrations are left out.", "method": "Plane-wave PAW DFT in VASP 6.6.1, in r²SCAN, HSE06 and PBEsol, all on that one structure, with a cutoff of 450 eV, real-space projectors, Gaussian smearing of 0.05 eV, the Γ point, and the Coulomb kernel cut off across the vacuum. The PAW files are O, Zr_sv, C, F and H. Each energy is the difference of two self-consistent total energies, with and without the hole (ΔSCF). The hole is spherical and has no spin, and the rest of the core is frozen. The runs have no spin. The electron leaves the slab. Our own classical correction turns the thin slab, with a hole in every cell, into a thick solid with one hole. It treats the hole as a charge in a layered dielectric (after Komsa and Pasquarello, Phys. Rev. Lett. 110, 095505, 2013), whose permittivity is the slab's own answer to a field in r²SCAN. With a hole the bands' fillings are held, with few or no empty bands, so VASP's warnings of too few bands and of their order are expected. The energy is minimised until a step gains under 3 meV, or for at most 16 steps (twice, if those still gain over 30), in PBEsol from the ground state's orbitals, and then in each other functional from the last one's. That aims at the state which grows out of the ground state, though where the hole pulls an empty level down, electrons can drift into it. Charges are Bader's, from critic2, and count the hole's own. They're only a rough guide to a shift, since a hole makes its atom's basin swell, and the border between two atoms of one element moves easily. So a species' gain of Bader electrons overstates what the hole draws from the slab, most of all where its atom is bonded to the surface. A bond here is a distance within about 0.4 Å of the sum of two covalent radii.", "scale": "The calculation gives only differences, so each functional is made to match one measured line of each element, which no shift depends on: F 1s at 694.31 eV in HF gas (as given by Beach, 1985); O 1s at 539.9 eV in H2O gas (as given by Ozaki et al., 2016); C 1s at 290.84 eV in CH4 gas (as given by Wang and Chong, 2025); Zr 3d5/2 at 178.8 eV from the Fermi level in zirconium (as given by the X-Ray Data Booklet), with HSE06 made to match r²SCAN on ZrCl4 gas instead. ", "known_errors": "Our lab check was on OH, water and small molecules on oxides, half of them on TiO₂. r²SCAN missed 14 measured shifts between two lines of one element in one sample by 0.30 eV on average, or 11% of their mean size (HSE06 by 0.31 eV and PBEsol by 0.29 eV), and by 1.1 at most, and had the right sign in 14 of the 14 of 0.2 eV or more. It missed 4 distances between lines of unlike elements by 0.34 eV on average, or 0.16% (HSE06 by 0.26 eV and PBEsol by 0.53 eV), and by 0.5 at most. That met our own marks. It had no case like this one, with such a species on this sort of substrate, so these values' errors may be larger. A transition metal's own line in a compound is less sure: r²SCAN missed 6 measured shifts of Ti, Cr, Fe and Co between gases by 0.45 eV on average, or 18% (HSE06 by 0.30 eV). The scale of Zr is set in a metallic crystal, and carries over to other materials less well. On such scales r²SCAN's binding energies of gases were off from measurements by -0.1 to +0.1 eV for Sn, -1.2 to -0.3 eV for Ti, -1.1 to -0.3 eV for Cr, +0.3 to +0.4 eV for Fe and +0.2 to +0.9 eV for Co (at most 0.3%), and no other element was tested. A distance between such a line and another element's has that error too, and shifts between like compounds should be surer. On the molecules by which we chose the PAW files, r²SCAN's shifts differed on average from those of all-electron PySCF, whose whole core relaxes, by 0.03 eV for F (3%; 8 molecules; 0.01 eV in the final-state part alone), 0.03 eV for O (2%; 8 molecules; 0.05 eV in the final-state part alone), 0.05 eV for C (1%; 10 molecules; 0.03 eV in the final-state part alone) and 0.05 eV for Zr (2%; 4 molecules; 0.05 eV in the final-state part alone). In tests on a few insulators and semiconductors, a line moved by 0.03 eV on average and 0.16 at most with the holes twice as far apart, at the same coverage (21 holes, in PBEsol); by 0.03 eV on average and 0.10 at most with a thicker slab (9 holes, in PBEsol); by 0.01 eV on average and 0.08 at most with a finer k-mesh (15 holes, in PBEsol); by 0.03 eV on average and 0.13 at most with a cutoff of 600 eV and exact projectors (9 holes, in r²SCAN). Between our thin slabs of one compound, the distance of the substrate's own lines from each other varies by up to about 0.4 eV (0.7 in SrTiO₃). No shift of a surface species from a free molecule was checked against measurements, and such a one also has the error of the face's vacuum level. The lines are for this coverage, and include the field of the species in the other cells. In three PBEsol tests outside metals, a quarter of the coverage moved a line by 0.14 to 0.37 eV, or 14 to 27% of the species' change to the vacuum level. A line also depends on its structure: bonds 0.02 Å shorter moved one molecule's Hf 4f by 0.22 eV.", "substrate": {"about": "Its own lines are of a hole on one atom near the clean slab's middle, which is only 4 Å under its outermost atoms, moved by their initial-state shifts to the mean of that element's atoms there.", "binding_energy_eV": {"Zr 3d5/2": {"r²SCAN": 186.73, "HSE06": 186.76, "PBEsol": 186.43}, "O 1s": {"r²SCAN": 535.15, "HSE06": 535.18, "PBEsol": 535.34}}, "standard_deviation_of_those_atoms'_levels_in_r²SCAN_eV": {"Zr": 0.09, "O": 0.29}, "electronic_permittivity_in_the_slab's_middle_in_r²SCAN": 4.9, "change_of_the_vacuum_level_from_the_clean_face's_in_r²SCAN_eV": 0.26}, "lines": [{"line": "F 1s", "atom": "F1", "which_is": "F in Hhfac, bonded to C, and to Zr of the surface", "atoms_like_it_with_itself": 1, "bond_lengths_ang": {"C": [1.42], "surface Zr": [2.47]}, "height_over_the_clean_face's_outermost_heavy_atom_ang": 1.1, "binding_energy_eV": {"r²SCAN": 692.76, "HSE06": 692.78, "PBEsol": 692.67}, "shifts": [{"from": "free Hhfac's F bonded to C (the one at 694.42 eV in r²SCAN, 1.35 Å from its heavy neighbour)", "eV": {"r²SCAN": -1.66, "HSE06": -1.7, "PBEsol": -1.7}, "initial-state_part_in_r²SCAN_eV": 0.09, "final-state_part_in_r²SCAN_eV": -1.75}], "in_r²SCAN": {"bader_charge_without_and_with_the_hole_e": [-0.68, 0.02], "species'_gain_of_bader_electrons_with_the_hole": 0.13, "correction_for_the_hole's_images_already_included_eV": 2.55}}, {"line": "O 1s", "atom": "O2", "which_is": "O in Hhfac, bonded to C, and to Zr of the surface", "atoms_like_it_with_itself": 1, "bond_lengths_ang": {"C": [1.3], "surface Zr": [2.13]}, "hydrogen_bonds": ["accepted from O, 2.14 Å from the H"], "height_over_the_clean_face's_outermost_heavy_atom_ang": 1.0, "binding_energy_eV": {"r²SCAN": 536.48, "HSE06": 536.42, "PBEsol": 536.56}, "shifts": [{"from": "the substrate's own line", "eV": {"r²SCAN": 1.33, "HSE06": 1.24, "PBEsol": 1.22}, "initial-state_part_in_r²SCAN_eV": 0.35, "final-state_part_in_r²SCAN_eV": 0.98}, {"from": "free Hhfac's O bonded to C", "eV": {"r²SCAN": -2.42, "HSE06": -2.49, "PBEsol": -2.38}, "initial-state_part_in_r²SCAN_eV": -1.12, "final-state_part_in_r²SCAN_eV": -1.3}], "in_r²SCAN": {"bader_charge_without_and_with_the_hole_e": [-1.26, -0.74], "species'_gain_of_bader_electrons_with_the_hole": 0.24, "correction_for_the_hole's_images_already_included_eV": 2.5}}, {"line": "C 1s", "atom": "C3", "which_is": "C in Hhfac, bonded to O and 2 C, and to O of the surface", "atoms_like_it_with_itself": 1, "bond_lengths_ang": {"O": [1.44], "C": [1.5, 1.55], "surface O": [1.39]}, "height_over_the_clean_face's_outermost_heavy_atom_ang": 1.4, "binding_energy_eV": {"r²SCAN": 293.77, "HSE06": 293.97, "PBEsol": 293.7}, "shifts": [{"from": "free Hhfac's C bonded to O and 2 C (the one at 294.33 eV in r²SCAN, 1.31, 1.36 and 1.52 Å from its heavy neighbours)", "eV": {"r²SCAN": -0.56, "HSE06": -0.52, "PBEsol": -0.57}, "initial-state_part_in_r²SCAN_eV": 0.49, "final-state_part_in_r²SCAN_eV": -1.05}], "in_r²SCAN": {"bader_charge_without_and_with_the_hole_e": [1.09, -0.02], "species'_gain_of_bader_electrons_with_the_hole": 0.66, "correction_for_the_hole's_images_already_included_eV": 2.55}}, {"line": "O 1s", "atom": "O4", "which_is": "O in Hhfac, bonded to H and C, and to Zr of the surface", "atoms_like_it_with_itself": 1, "bond_lengths_ang": {"H": [0.98], "C": [1.44], "surface Zr": [2.49]}, "hydrogen_bonds": ["donated to O, 2.14 Å from the H"], "height_over_the_clean_face's_outermost_heavy_atom_ang": 1.5, "binding_energy_eV": {"r²SCAN": 538.38, "HSE06": 538.44, "PBEsol": 538.36}, "shifts": [{"from": "the substrate's own line", "eV": {"r²SCAN": 3.23, "HSE06": 3.26, "PBEsol": 3.02}, "initial-state_part_in_r²SCAN_eV": 1.76, "final-state_part_in_r²SCAN_eV": 1.47}, {"from": "free Hhfac's O bonded to H and C", "eV": {"r²SCAN": -2.06, "HSE06": -1.98, "PBEsol": -2.04}, "initial-state_part_in_r²SCAN_eV": -0.73, "final-state_part_in_r²SCAN_eV": -1.33}], "in_r²SCAN": {"bader_charge_without_and_with_the_hole_e": [-1.22, -0.78], "species'_gain_of_bader_electrons_with_the_hole": 0.25, "correction_for_the_hole's_images_already_included_eV": 2.52}}, {"line": "F 1s", "atom": "F5", "which_is": "F in Hhfac, bonded to C", "atoms_like_it_with_itself": 5, "bond_lengths_ang": {"C": [1.34]}, "height_over_the_clean_face's_outermost_heavy_atom_ang": 1.8, "binding_energy_eV": {"r²SCAN": 693.12, "HSE06": 693.15, "PBEsol": 693.06}, "shifts": [{"from": "free Hhfac's F bonded to C (the mean of 5 such atoms, at 694.50 eV in r²SCAN, which lie from 694.41 to 694.63)", "eV": {"r²SCAN": -1.38, "HSE06": -1.39, "PBEsol": -1.4}, "initial-state_part_in_r²SCAN_eV": -0.29, "final-state_part_in_r²SCAN_eV": -1.09}], "in_r²SCAN": {"bader_charge_without_and_with_the_hole_e": [-0.67, 0.06], "species'_gain_of_bader_electrons_with_the_hole": 0.12, "range_of_the_like_atoms'_initial-state_shifts_from_this_one_eV": [-0.09, 0.21], "correction_for_the_hole's_images_already_included_eV": 2.66}}, {"line": "C 1s", "atom": "C6", "which_is": "C in Hhfac, bonded to O and 2 C", "atoms_like_it_with_itself": 1, "bond_lengths_ang": {"O": [1.3], "C": [1.35, 1.52]}, "height_over_the_clean_face's_outermost_heavy_atom_ang": 1.7, "binding_energy_eV": {"r²SCAN": 291.91, "HSE06": 292.06, "PBEsol": 291.86}, "shifts": [{"from": "free Hhfac's C bonded to O and 2 C (the one at 294.47 eV in r²SCAN, 1.23, 1.43 and 1.54 Å from its heavy neighbours)", "eV": {"r²SCAN": -2.56, "HSE06": -2.67, "PBEsol": -2.5}, "initial-state_part_in_r²SCAN_eV": -1.21, "final-state_part_in_r²SCAN_eV": -1.35}], "in_r²SCAN": {"bader_charge_without_and_with_the_hole_e": [0.65, -0.43], "species'_gain_of_bader_electrons_with_the_hole": 0.23, "correction_for_the_hole's_images_already_included_eV": 2.59}}, {"line": "C 1s", "atom": "C7", "which_is": "C in Hhfac, bonded to 3 F and C", "atoms_like_it_with_itself": 2, "bond_lengths_ang": {"F": [1.33, 1.34, 1.34], "C": [1.55]}, "height_over_the_clean_face's_outermost_heavy_atom_ang": 2.2, "binding_energy_eV": {"r²SCAN": 297.28, "HSE06": 297.55, "PBEsol": 297.09}, "shifts": [{"from": "free Hhfac's C bonded to 3 F and C (the one at 299.11 eV in r²SCAN, 1.34, 1.34, 1.34 and 1.52 Å from its heavy neighbours)", "eV": {"HSE06": -1.81, "PBEsol": -1.8}, "initial-state_part_in_r²SCAN_eV": -0.65, "final-state_part_in_r²SCAN_eV": -1.18}], "in_r²SCAN": {"bader_charge_without_and_with_the_hole_e": [1.86, 0.92], "species'_gain_of_bader_electrons_with_the_hole": 0.2, "range_of_the_like_atoms'_initial-state_shifts_from_this_one_eV": [0.0, 0.25], "correction_for_the_hole's_images_already_included_eV": 2.68}}, {"line": "C 1s", "atom": "C8", "which_is": "C in Hhfac, bonded to H and 2 C", "atoms_like_it_with_itself": 1, "bond_lengths_ang": {"H": [1.08], "C": [1.35, 1.5]}, "height_over_the_clean_face's_outermost_heavy_atom_ang": 1.9, "binding_energy_eV": {"r²SCAN": 289.46, "HSE06": 289.54, "PBEsol": 289.53}, "shifts": [{"from": "free Hhfac's C bonded to H and 2 C", "eV": {"r²SCAN": -2.32, "HSE06": -2.3, "PBEsol": -2.28}, "initial-state_part_in_r²SCAN_eV": -0.82, "final-state_part_in_r²SCAN_eV": -1.5}], "in_r²SCAN": {"bader_charge_without_and_with_the_hole_e": [0.11, -1.19], "species'_gain_of_bader_electrons_with_the_hole": 0.22, "correction_for_the_hole's_images_already_included_eV": 2.59}}, {"line": "Zr 3d5/2", "atom": "Zr9", "which_is": "surface Zr bonded to 6 O, and to F of the species", "atoms_like_it_with_itself": 1, "bond_lengths_ang": {"O": [2.05, 2.12, 2.14, 2.14, 2.15, 2.15], "species F": [2.47]}, "height_over_the_clean_face's_outermost_heavy_atom_ang": -1.4, "binding_energy_eV": {"r²SCAN": 186.89, "HSE06": 186.95, "PBEsol": 186.58}, "shifts": [{"from": "the substrate's own line", "eV": {"r²SCAN": 0.16, "HSE06": 0.19, "PBEsol": 0.15}, "initial-state_part_in_r²SCAN_eV": 0.1, "final-state_part_in_r²SCAN_eV": 0.06}], "in_r²SCAN": {"bader_charge_without_and_with_the_hole_e": [2.65, 2.69], "correction_for_the_hole's_images_already_included_eV": 2.18}}, {"line": "O 1s", "atom": "O10", "which_is": "surface O bonded to 2 Zr, and to C of the species", "atoms_like_it_with_itself": 1, "bond_lengths_ang": {"Zr": [2.15, 2.26], "species C": [1.39]}, "height_over_the_clean_face's_outermost_heavy_atom_ang": 0.1, "binding_energy_eV": {"r²SCAN": 536.58, "HSE06": 536.62, "PBEsol": 536.68}, "shifts": [{"from": "the substrate's own line", "eV": {"r²SCAN": 1.43, "HSE06": 1.44, "PBEsol": 1.34}, "initial-state_part_in_r²SCAN_eV": 0.63, "final-state_part_in_r²SCAN_eV": 0.8}], "in_r²SCAN": {"bader_charge_without_and_with_the_hole_e": [-1.26, -0.75], "correction_for_the_hole's_images_already_included_eV": 2.39}}, {"line": "Zr 3d5/2", "atom": "Zr11", "which_is": "surface Zr bonded to 6 O, and to O of the species", "atoms_like_it_with_itself": 2, "bond_lengths_ang": {"O": [2.09, 2.15, 2.16, 2.16, 2.26, 2.32], "species O": [2.13]}, "height_over_the_clean_face's_outermost_heavy_atom_ang": -1.0, "binding_energy_eV": {"r²SCAN": 186.87, "HSE06": 186.91, "PBEsol": 186.54}, "shifts": [{"from": "the substrate's own line", "eV": {"r²SCAN": 0.13, "HSE06": 0.15, "PBEsol": 0.11}, "initial-state_part_in_r²SCAN_eV": 0.11, "final-state_part_in_r²SCAN_eV": 0.02}], "in_r²SCAN": {"bader_charge_without_and_with_the_hole_e": [2.68, 2.71], "range_of_the_like_atoms'_initial-state_shifts_from_this_one_eV": [0.0, 0.16], "correction_for_the_hole's_images_already_included_eV": 2.25}}], "agreement_of_the_functionals": {"shifts_whose_sign_they_agree_on": 13, "shifts_whose_sign_they_disagree_on": 0, "their_mean_span": "0.08 eV, or 5% of the shifts' mean size"}, "clean_face's_top_atoms'_binding_energies_in_r²SCAN_eV": ["O bonded to 2 Zr, 0.0 Å deep: 534.21", "Zr bonded to 6 O, 1.4 Å deep: 186.75", "O bonded to 3 Zr, 0.4 Å deep: 534.88", "Zr bonded to 7 O, 1.4 Å deep: 186.50", "O bonded to 4 Zr, 2.1 Å deep: 535.05", "O bonded to 3 Zr, 0.9 Å deep: 534.73", "O bonded to 3 Zr, 2.5 Å deep: 534.99"], "structure": {"about": "In Å, with z along the outward normal. The atoms with lines are numbered, and the rest of the species and the slab's nearest atoms follow.", "cell_ang": [[11.97, 0.0, 0.0], [-4.981, 11.115, 0.0], [0.0, 0.0, 23.0]], "atoms": ["F1 0.00 0.00 0.00", "O2 -2.56 1.69 -0.05", "C3 -1.09 4.26 0.32", "O4 -2.48 4.60 0.39", "F5 -0.73 6.58 0.76", "C6 -1.44 1.79 0.61", "C7 -0.38 5.35 1.16", "C8 -0.73 2.91 0.86", "Zr9 0.09 0.10 -2.47", "O10 -0.75 4.45 -1.01", "Zr11 -3.08 1.33 -2.08", "F -0.66 5.24 2.46", "F 0.96 5.25 1.01", "C -0.85 0.46 1.04", "F -0.06 0.53 2.10", "F -1.75 -0.48 1.21", "H 0.17 2.84 1.45", "H -2.98 3.77 0.21", "O -3.74 3.52 -1.65", "O -1.85 -0.44 -2.11", "O -4.29 -0.28 -1.52", "O 0.52 -1.91 -3.02", "O -0.27 0.02 -4.58", "O -1.01 1.93 -2.29", "O -3.01 1.01 -4.21", "O 1.34 1.68 -3.24", "Zr 0.27 3.49 -2.65", "O 2.05 -0.32 -1.70", "O -5.11 1.79 -2.97", "Zr -2.58 5.36 -1.98", "O -1.52 4.50 -3.50", "O -1.18 6.94 -2.07", "O 1.20 5.48 -3.04", "O 2.04 3.47 -1.54", "Zr 0.86 -1.82 -5.13", "O -1.60 -2.98 -1.08", "Zr 1.04 1.62 -5.39", "Zr -6.13 -0.14 -2.50", "O -3.61 7.21 -1.53", "Zr -3.14 -2.11 -1.98", "Zr -4.74 1.86 -5.08", "Zr 3.23 1.57 -1.97"]}, "run_times": ["the ground state of a slab in VASP, in PBEsol and then r²SCAN and then HSE06, with its answer to a field (123 atoms): 3,326 s on 16 vCPUs (Intel Xeon).", "a core hole of a slab in VASP, in PBEsol and then r²SCAN and then HSE06, 11 runs (123 atoms): 1,701 to 3,062 s each on 16 vCPUs (AMD EPYC, Intel Xeon)."]}